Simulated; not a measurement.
{"material": "amorphous Si₆₅La₃₅ oxynitride with 43% N", "nominal_atomic_percent": {"La": 13.99, "N": 25.81, "O": 34.22, "Si": 25.98}, "how_its_cells_were_made": "The learned potential PET-MAD-S 1.6 cooled 6 melts of about 100 atoms (starting temperature 3800 to 4400 K) at 84 to 96 K/ps, with its pressure corrected to DFT's, to 45% of their starting temperature, and then to 300 K in a few ps. VASP, in r²SCAN+rVV10 without spin, then relaxed each glass's atoms and volume at 0 K. Springs kept the hot anions from pairing. So fast a quench leaves more disorder than a real glass has, and the composition may really crystallise or unmix.", "cell": "Number 4 of 6. One cell's values scatter about the glass's.", "atoms_in_the_cell": {"La": 14, "N": 26, "O": 36, "Si": 27}, "structure": {"method": "A learned potential's quench, last relaxed in r²SCAN+rVV10 by our DFT code.", "cubic_cell_side_angstrom": 11.236, "positions_angstrom": {"La": [[3.72, 2.92, 10.41], [4.35, 1.6, 3.63], [8.77, 10.61, 10.0], [0.23, 5.95, 2.55], [5.28, 8.36, 2.58], [1.07, 10.16, 2.77], [6.18, 7.67, 9.87], [10.48, 6.98, 10.24], [6.26, 6.19, 6.19], [0.73, 9.8, 7.68], [1.03, 3.85, 7.74], [7.36, 4.54, 2.16], [10.07, 2.21, 2.17], [4.67, 0.1, 7.93]], "N": [[4.31, 0.33, 10.66], [3.16, 9.3, 3.87], [6.05, 2.67, 7.57], [3.57, 6.98, 5.33], [6.06, 11.02, 3.14], [9.43, 3.65, 4.01], [3.07, 9.35, 6.87], [6.49, 0.19, 6.18], [8.54, 3.01, 9.02], [1.56, 4.79, 5.26], [3.28, 2.31, 8.11], [1.37, 6.91, 0.4], [4.25, 4.42, 6.13], [2.51, 6.28, 7.54], [0.97, 7.79, 4.12], [8.13, 10.2, 4.78], [7.24, 5.16, 8.41], [9.91, 6.49, 4.37], [9.23, 4.42, 6.41], [6.42, 10.19, 9.38], [10.23, 4.94, 9.02], [8.44, 1.73, 6.01], [11.15, 2.22, 6.08], [1.37, 10.9, 5.47], [4.85, 7.29, 7.86], [3.87, 6.65, 10.29]], "O": [[11.01, 0.12, 9.07], [5.29, 5.5, 2.6], [10.36, 8.51, 6.19], [6.03, 3.24, 10.34], [1.96, 4.69, 10.02], [6.04, 2.59, 4.79], [11.23, 2.62, 9.85], [2.98, 6.68, 2.82], [0.81, 3.68, 2.79], [7.81, 7.81, 7.06], [10.33, 0.78, 0.22], [9.56, 3.83, 0.38], [6.9, 6.77, 1.01], [4.45, 4.57, 8.7], [7.37, 2.12, 2.14], [1.19, 8.68, 9.66], [6.92, 0.13, 0.5], [7.5, 5.47, 4.32], [5.43, 9.22, 0.47], [7.94, 8.62, 2.46], [9.49, 6.59, 1.33], [3.17, 4.88, 0.99], [2.08, 2.1, 4.53], [8.72, 11.11, 2.33], [10.21, 9.15, 3.6], [11.18, 0.86, 3.65], [0.08, 9.13, 0.83], [5.83, 8.87, 4.8], [2.89, 0.63, 1.85], [9.82, 8.61, 8.67], [4.07, 0.14, 5.4], [3.32, 3.95, 3.34], [8.93, 10.41, 7.3], [2.57, 9.64, 0.56], [1.74, 0.84, 10.76], [8.48, 8.43, 11.01]], "Si": [[2.94, 10.21, 5.36], [7.18, 0.52, 2.08], [3.74, 5.26, 2.46], [8.76, 9.79, 3.31], [4.41, 3.41, 7.45], [8.26, 7.62, 1.17], [9.07, 8.72, 7.23], [5.7, 10.6, 10.87], [0.76, 1.18, 5.06], [8.23, 0.04, 6.1], [2.55, 5.87, 10.99], [9.83, 3.56, 10.05], [6.71, 1.99, 6.1], [2.62, 7.71, 4.13], [6.86, 3.51, 8.98], [0.18, 1.05, 10.31], [10.65, 7.91, 4.67], [3.49, 7.72, 6.92], [2.95, 5.46, 5.96], [1.82, 3.66, 4.06], [9.66, 2.88, 5.6], [9.05, 5.14, 4.8], [6.37, 10.38, 4.73], [3.84, 6.12, 8.7], [2.95, 0.01, 0.35], [1.39, 8.6, 0.03], [8.82, 4.57, 8.07]]}}, "density": {"method": "The volume that VASP's r²SCAN+rVV10 gave after the learned potential's quench.", "known_error": "It was 4% from the measured density (root mean square) in 45 oxide glasses and dense films.", "g_per_cm3": 4.26}, "thermal_conductivity": {"method": "Calculated by the harmonic theory of Allen and Feldman, in r²SCAN+rVV10 without spin, by our plane-wave PAW DFT code. That relaxed the cell's atoms again at its volume, to 0.003 eV/Å, and found its force constants by perturbation theory, at 500 eV and Γ. They were interpolated to 4×4×4 wavevectors, with the long-ranged forces of the Born charges. A mode's diffusivity sums its couplings to the others by the heat flux, and we gave that sum's delta function a Gaussian's standard deviation of 1.3 meV, which is four spacings of the lower half of the modes. The modes have Bose–Einstein statistics, and the structure is frozen at every temperature. Anharmonicity, the long free paths of sound waves, any electrons' heat and a film's interfaces are left out.", "known_error": "It usually reads low, and it failed its check on films. For about 55 bulk oxide glasses at room temperature, it gave a median 0.8 of the measured value, and 0.65 to 1.1 for eight in ten. About a quarter of those were measured as diffusivities, which we multiplied by our own heat capacities. For 19 oxide and nitride films the median was 0.8 too, but that range was 0.5 to 1.6, and it predicted the changes between one laboratory's films no better than assuming none. In–Zn and In–Ga–Zn oxides read 0.45 to 0.75, and no oxide of Hf or Zr could be checked. Other temperatures are nearly unchecked, and the cold values can be much lower still, as Si₃N₄'s was at 100 K.", "at_300_k_w_per_m_k": 0.703, "along_x_y_and_z_at_300_k_w_per_m_k": [0.714, 0.762, 0.631], "by_temperature_w_per_m_k": {"100 K": 0.356, "150 K": 0.486, "200 K": 0.581, "250 K": 0.65, "300 K": 0.703, "400 K": 0.774, "500 K": 0.817, "600 K": 0.844}}, "dielectric_response": {"method": "Perturbation theory in r²SCAN+rVV10 by our DFT code, on a shifted 2×2×2 mesh, with the ions' part from the harmonic modes at Γ. One soft mode can dominate that part in a cell.", "known_error": "These weren't themselves checked against measurements. In 356 oxide cells both constants were a median 2% above those of a method in VASP, whose static constant erred by about 25% against measured oxides. That one was 1.6 to 1.8 times too high for five of nine films with much La or Zr, and only 0.4 to 0.6 of the four highest measured constants, those of Nb₂O₅, SrTa₂O₆, LaLuO₃ and a bismuth borate.", "electronic_dielectric_constant": 3.76, "static_dielectric_constant": 16.1, "mean_born_charges_e": {"La": 4.07, "N": -2.45, "O": -2.13, "Si": 3.1}}, "run_times": ["r²SCAN+rVV10 relaxation, perturbation theory with a field and Allen–Feldman sums in our DFT code (103 atoms): 644 s on 16 vCPUs (AMD EPYC)."]}